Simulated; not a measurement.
{"formula": "Ba4Pb2Zn4B14O31", "space_group": "P1", "property": "band gap", "method": {"name": "HSE06, without phonons or spin–orbit coupling, but for the values that name the coupling", "program": "dft", "known_error": "In our tests on 56 compounds of Tl, Pb or Bi, HSE06 without spin–orbit coupling missed the measured gap by 0.5 eV on average, and was usually too wide."}, "notes": ["HSE06's band edges were sought on its k-mesh, at points where the ground state's bands lie at or near their edges, and where its own levels pointed to a narrower gap. So a place that symmetry doesn't fix is usually taken from those bands, and is only rough.", "The change that spin–orbit coupling makes to the gap is from HSE06 made self-consistent with it.", "HSE06's band edges weren't searched for again with the coupling, so its gap with that may really be narrower.", "In our tests on 16 gaps under 4 eV, HSE06 with the coupling was 0.2 eV narrower than measured on average, and it can be 1 eV narrower in an ionic crystal.", "Coordinates of k are in the reciprocal axes of the conventional cell."], "caution": "The crystal's structure or ground state is in some doubt; see the notes after the results.", "structure": {"cell": {"a": 7.021, "b": 7.063, "c": 16.114, "alpha": 79.03, "beta": 82.62, "gamma": 60.36}, "sites": [["Ba", "1a", 0, 0, 0], ["Ba", "1a", 0.0173, 0.5665, 0.2492], ["Ba", "1a", 0.2805, 0.4159, 0.837], ["Ba", "1a", 0.7466, 0.1512, 0.3991], ["Pb", "1a", 0.431, 0.0267, 0.616], ["Pb", "1a", 0.6815, 0.4341, 0.6222], ["Zn", "1a", 0.067, 0.4772, 0.4699], ["Zn", "1a", 0.3509, 0.2845, 0.0743], ["Zn", "1a", 0.6619, 0.2845, 0.1733], ["Zn", "1a", 0.9578, 0.0899, 0.7819], ["B", "1a", 0.1161, 0.5362, 0.6315], ["B", "1a", 0.1263, 0.9665, 0.2141], ["B", "1a", 0.2413, 0.7678, 0.4169], ["B", "1a", 0.3597, 0.044, 0.4248], ["B", "1a", 0.3768, 0.0835, 0.2616], ["B", "1a", 0.3916, 0.919, 0.8274], ["B", "1a", 0.5024, 0.8721, 0.0155], ["B", "1a", 0.5124, 0.6952, 0.2337], ["B", "1a", 0.6298, 0.6465, 0.4238], ["B", "1a", 0.6397, 0.4833, 0.9874], ["B", "1a", 0.6606, 0.5243, 0.8238], ["B", "1a", 0.7813, 0.7981, 0.8325], ["B", "1a", 0.8879, 0.6009, 0.0366], ["B", "1a", 0.9412, 0.9554, 0.6248], ["O", "1a", 0.078, 0.5652, 0.0642], ["O", "1a", 0.083, 0.7273, 0.3994], ["O", "1a", 0.0883, 0.7348, 0.6492], ["O", "1a", 0.1536, 0.1107, 0.2495], ["O", "1a", 0.1866, 0.0852, 0.8373], ["O", "1a", 0.1923, 0.9701, 0.4342], ["O", "1a", 0.3037, 0.3544, 0.6618], ["O", "1a", 0.3059, 0.7565, 0.2063], ["O", "1a", 0.3247, 0.1905, 0.4848], ["O", "1a", 0.336, 0.0792, 0.0166], ["O", "1a", 0.3683, 0.1588, 0.3408], ["O", "1a", 0.4099, 0.2319, 0.1947], ["O", "1a", 0.4397, 0.722, 0.8066], ["O", "1a", 0.4595, 0.6004, 0.4173], ["O", "1a", 0.4691, 0.7183, 0.9884], ["O", "1a", 0.5469, 0.8482, 0.2607], ["O", "1a", 0.5629, 0.9653, 0.8328], ["O", "1a", 0.5809, 0.8458, 0.4429], ["O", "1a", 0.6044, 0.3346, 0.0537], ["O", "1a", 0.6515, 0.4082, 0.9078], ["O", "1a", 0.6773, 0.4866, 0.2336], ["O", "1a", 0.6986, 0.3779, 0.764], ["O", "1a", 0.7087, 0.8124, 0.0424], ["O", "1a", 0.7624, 0.0444, 0.5769], ["O", "1a", 0.8293, 0.5965, 0.8153], ["O", "1a", 0.8351, 0.4784, 0.4157], ["O", "1a", 0.8615, 0.4554, 0.0018], ["O", "1a", 0.9338, 0.0024, 0.189], ["O", "1a", 0.9411, 0.8382, 0.8487], ["O", "1a", 0.967, 0.5333, 0.5862], ["O", "1a", 0.9858, 0.0977, 0.657]], "relaxed_in": "r²SCAN", "starting_structure": "a calculated one from the Materials Project"}, "values": {"band_gap_eV": 4.93, "gap_type": "indirect", "valence_top_at": "zone-boundary point k = (0, 0, 0.5)", "conduction_bottom_at": "near k = (0.5, 0.22, 0.17)", "least_direct_gap_eV": 5.1, "least_direct_gap_at": "near k = (0.47, 0.2, 0.61)", "band_gap_with_spin_orbit_eV": 4.64, "least_direct_gap_with_spin_orbit_eV": 4.8}, "ground_state": {"method": "r²SCAN", "program": "dft", "energy_above_hull_meV_per_atom": 0, "band_gap_eV": 4.17, "band_gap_with_spin_orbit_eV": 3.87, "magnetic_order": "none"}, "notes_on_the_results": {"notes": ["The remaining notes are on the crystal's structure and ground state.", "The ground state's band edges weren't searched for again with spin–orbit coupling, so its gap with that may be too wide."]}, "run_times": {"this_property": ["HSE06 single point with band energies (55 atoms, 12 k-points, bands at 8 k-points): 96 s on 32 vCPUs (AMD EPYC).", "HSE06 single point with band energies (55 atoms, 9 k-points, bands at 3 k-points): 64 s on 16 vCPUs (AMD EPYC).", "HSE06+SOC single point with band energies (55 atoms, 9 k-points, bands at 3 k-points): 8.3 min on 32 vCPUs (AMD EPYC).", "Together these used 5.6 vCPU-hours."]}}